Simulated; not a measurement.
{"formula": "BeCdSn2As4", "space_group": "I-4", "property": "spin–orbit splittings at the band edges", "method": {"name": "r²SCAN with spin–orbit coupling", "program": "dft", "known_error": "In our tests on 11 semiconductors with no atom heavier than tellurium, r²SCAN's split-off energies were typically 5% under the measured ones (in Carrier and Wei, arXiv:cond-mat/0403409), while its gaps are usually too narrow, and its spin splittings have had only one test against measurement (Sakano et al., arXiv:1205.3005)."}, "notes": ["The bands, and so the gap, were made self-consistent with spin–orbit coupling, with no atom moved.", "The remaining notes are on the crystal's structure and ground state.", "With spin–orbit coupling a gap in r²SCAN+rVV10 is usually too narrow, so it needn't be nearer the real one than the gap without."], "caution": "Some of these results are doubtful; see the notes after them.", "structure": {"cell": {"a": 5.817, "c": 11.733}, "sites": [["Be", "2a", 0, 0, 0], ["Cd", "2c", 0, 0.5, 0.25], ["Sn", "2b", 0, 0, 0.5], ["Sn", "2d", 0, 0.5, 0.75], ["As", "8g", 0.2238, 0.2248, 0.8854]], "relaxed_in": "r²SCAN+rVV10", "starting_structure": "a calculated one from the Open Quantum Materials Database"}, "values": {"r²SCAN_gap_without_the_coupling_eV": 0.51, "r²SCAN_gap_with_the_coupling_eV": 0.41, "valence_top_at": "Γ", "conduction_bottom_at": "Γ", "valence_split_off_energy_eV": 0.32, "valence_spin_splitting_meV": 0, "valence_spin_splitting_coefficient_α_eV_Å": 0.2, "conduction_spin_splitting_meV": 0, "conduction_spin_splitting_coefficient_α_eV_Å": 0.22}, "ground_state": {"method": "r²SCAN+rVV10", "program": "dft", "energy_above_hull_meV_per_atom": 22, "magnetic_order": "none"}, "notes_on_the_results": {"notes": ["r²SCAN's gap with the coupling, 0.41 eV, is well under HSE06's with spin–orbit coupling, 0.72, which can make the spin splittings many times too large.", "Without the coupling, the valence edge at Γ has three levels within 215 meV. With it, the second pair of levels there lies 109 meV lower than the first, and the third 428 meV lower. That fits one threefold level which the crystal field has split, with a split-off energy of 320 meV, though the levels' orbitals weren't examined.", "Without the coupling, the conduction edge isn't a threefold level that lies clear of the other bands, so it gets no split-off energy.", "Spins at the valence edge: the band's two branches lie within 1 meV of each other. Near Γ they part by 2αk, with a linear coefficient α of 0.20 eV Å across [0 0 1] and next to nothing along it. The two branches carry next to no spin.", "Spins at the conduction edge: the band's two branches lie within 1 meV of each other. Near Γ they part by 2αk, with a linear coefficient α of 0.22 eV Å across [0 0 1] and next to nothing along it. The spins turn the opposite way to k as k goes round the point, in Dresselhaus's pattern. Their component along any one axis makes up at most 50% of their squared length, with each direction of k weighted by its splitting squared. By the same measure, Rashba's pattern makes up 0%.", "The remaining notes are on the crystal's structure and ground state.", "In r²SCAN+rVV10, a gap as narrow as this crystal's is often half the real one, or less."]}, "run_times": {"this_property": ["r²SCAN single point, 2 runs (8 atoms): 9 s (4×4×4 k-mesh) and 15 s (200 k-points) on 4 vCPUs (AMD EPYC).", "r²SCAN single point with band energies, 2 runs (8 atoms, 128 k-points): 10 s (bands at 3 k-points) and 24 s (bands at 97 k-points) on 4 vCPUs (AMD EPYC).", "r²SCAN+SOC single point with band energies (8 atoms, 75 k-points, with a search for the band edges over many further k-points): 25 s on 16 vCPUs (AMD EPYC).", "Together these used 11 vCPU-minutes."]}}